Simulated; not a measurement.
{"formula": "Sc2Rh5AlB2", "space_group": "P4/mbm", "property": "surface energy and work function", "of": {"face": "(1 1 0)", "termination": "half a plane of Al, with ScRh2 at 0.96 Å beneath it as cut"}, "method": {"name": "r²SCAN on a slab", "program": "dft", "known_error": "In our r²SCAN tests, work functions were 0.2 eV too low on average and up to 0.7 (37 faces of 16 crystals), and five elements' mean surface energies within 21% of measurement; compounds' are untested."}, "notes": ["The surface stress is rough: in our test on one face of a metal, it went from 0.8 to 1.9 N/m with the mesh and the thickness.", "The cut leaves half of one plane on each side, and a face that ends in a whole plane can have very different values.", "The cut breaks 20.1 Rh–Al (2.60 Å), 20.1 Sc–Rh (2.83 Å), 10.0 Rh–Rh (2.99 Å) and 5.0 Sc–B (2.63 Å) bonds per nm², for the two new faces together.", "The slab is bare and stoichiometric. A learned potential (PET-OMat) chose its cut and starting positions, from which r²SCAN relaxed it. A reconstruction may have been missed, and no other thickness was tried."], "structure": {"cell": {"a": 9.282, "c": 3.036}, "sites": [["Sc", "4g", 0.1751, 0.6751, 0], ["Rh", "2c", 0, 0.5, 0.5], ["Rh", "8j", 0.0707, 0.2163, 0.5], ["Al", "2a", 0, 0, 0], ["B", "4g", 0.3757, 0.8757, 0]], "relaxed_in": "r²SCAN", "starting_structure": "a calculated one from the Materials Cloud three-dimensional crystals database, as copied in the data set Massive Atomic Diversity", "slab": {"atoms": 40, "thickness_A": 13.1, "surface_cell": {"a": 3.04, "b": 13.13, "gamma": 90.0}}}, "values": {"surface_energy_J_per_m2": 2.39, "work_function_eV": 4.12, "tensile_surface_stress_averaged_over_directions_N_per_m": 1.9, "outer_atoms_move_out_from_slab_middle_A": {"Al": -0.22}}, "ground_state": {"method": "r²SCAN", "program": "dft", "energy_above_hull_meV_per_atom": 0, "magnetic_order": "none"}, "notes_on_the_results": {"notes": ["Another cut of this face gives 2.52 J/m², as the mean of its two sides."]}, "run_times": {"this_property": ["The learned potential PET-OMat, first guess at the structure, which DFT may not use (20 atoms): 8 s on 4 vCPUs (Intel Xeon).", "The learned potential PET-OMat, screening and relaxations of candidate slabs, 4 runs (at most 112 atoms): from 71 s (1 face) to 1.9 min (9 faces) on 16 vCPUs (AMD EPYC), summing to 6.0 min.", "r²SCAN relaxation in a fixed cell, 5 runs (cell with vacuum): from 37 s (40 atoms, 36 k-points, 5 steps) to 6.3 min (60 atoms, 24 k-points, 6 steps) on 16 vCPUs, summing to 15 min.", "r²SCAN single point, 8 runs: from 28 s (20 atoms, 756 k-points) to 5.2 min (60 atoms, 54 k-points, cell with vacuum) on 16 vCPUs, summing to 14 min.", "Together these used 9.2 vCPU-hours.", "These runs were for 5 cuts of its faces together."]}}